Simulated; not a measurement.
{"formula": "Pr2Fe2O3Se2", "space_group": "I4/mmm", "property": "dielectric response", "method": {"name": "r²SCAN finite displacements for the vibrations and the Born charges, by forces and Berry phases, and PBEsol+U (U = 3.5 eV on Fe) perturbation theory for the electronic permittivity, at 0 K, in its magnetic order and averaged over that order's domains", "program": "our DFT code", "known_error": "In our tests on magnetic insulators, nearly all with a U, PBEsol's electronic permittivity on its own structures was typically 17% above the measured one (17 crystals, whose mean errors ran from 5 to 40%), and in CrN, where it stood in as it does here, both permittivities were about 35% above those of one measured film, but no tested crystal had 4f in the core."}, "notes": ["The indices and the reflectance, at normal incidence, hold well below the gap and above the vibrations, and the polarisability is by Clausius and Mossotti's relation. A single permittivity is a mean over directions, and the single index and the reflectance follow from the mean electronic permittivity. The principal indices are listed lowest first, and the birefringence is their spread.", "Tensors have x along a and y in the plane of a and b, and a Born tensor is that of the atom at its site's listed position, with a row for each direction of the field. An element's sites are numbered in the structure's order.", "The listed frequencies are harmonic, at Γ and transverse, with each degenerate set given once. Stability away from Γ wasn't calculated.", "The remaining notes are on the crystal's structure and ground state.", "Pr is calculated as trivalent, with its 4f electrons held in the core, so their moment and levels are left out. Its PAW file is pslibrary's, regenerated with an added f projector that was set by agreement with VASP.", "Pr's filled 4f level can really lie above the anions' bands, and narrow the gap greatly.", "r²SCAN can choose the wrong magnetic order, or give one to a crystal that really has none.", "r²SCAN puts the magnetic metals Cr, Fe and Co too low in energy beside many of their compounds, so this crystal's energy above the hull may be too high."], "caution": "Some of these results are doubtful; see the notes after them.", "structure": {"cell": {"a": 4.044, "c": 18.796}, "sites": [["Pr", "4e", 0, 0, 0.1853], ["Fe", "4c", 0, 0.5, 0], ["O", "2a", 0, 0, 0], ["O", "4d", 0, 0.5, 0.25], ["Se", "4e", 0, 0, 0.404]], "relaxed_in": "r²SCAN", "starting_structure": "a calculated one from the Materials Project"}, "values": {"static_permittivity": 22.2, "electronic_permittivity": 7.12, "ionic_permittivity": 15.0, "refractive_index": 2.67, "principal_refractive_indices": [2.562, 2.72, 2.72], "birefringence": 0.158, "reflectance_below_the_gap": 0.207, "electronic_polarisability_Å3_per_formula_unit": 24.6, "static_permittivity_tensor": [[22.7, 0, 0], [0, 22.7, 0], [0, 0, 21.1]], "electronic_permittivity_tensor": [[7.4, 0, 0], [0, 7.4, 0], [0, 0, 6.56]], "born_charges_e": [{"site": "Pr", "mean": 4.47, "tensor": [[4.46, 0, 0], [0, 4.46, 0], [0, 0, 4.5]]}, {"site": "Fe", "mean": 2.33, "tensor": [[3.13, 0, 0], [0, 2.5, 0], [0, 0, 1.37]]}, {"site": "O1", "mean": -3.0, "tensor": [[-3.86, 0, 0], [0, -3.86, 0], [0, 0, -1.27]]}, {"site": "O2", "mean": -3.12, "tensor": [[-3.04, 0, 0], [0, -3.04, 0], [0, 0, -3.29]]}, {"site": "Se", "mean": -2.18, "tensor": [[-2.3, 0, 0], [0, -2.3, 0], [0, 0, -1.95]]}], "infrared_active_frequencies_cm-1": [65, 69, 133, 161, 168, 254, 349, 431, 473], "permittivity_that_each_adds": [0.89, 2.87, 5.68, 0.16, 0.96, 0.41, 2.46, 1.01, 0.61], "other_optical_frequencies_cm-1": [85, 112, 128, 164, 198, 351, 481], "highest_polar_longitudinal_frequency_cm-1": 543}, "ground_state": {"method": "r²SCAN", "program": "our DFT code", "energy_above_hull_meV_per_atom": 43, "magnetic_order_without_4f_moments": "antiferromagnetic"}, "notes_on_the_results": {"notes": ["Perturbation theory here doesn't take r²SCAN with spin, so the electronic permittivity is PBEsol+U's, on the same structure. HSE06 gave no electronic permittivity. One of its runs stopped before its end. So PBEsol stood in for HSE06, with a U of 3.5 eV on Fe. In our tests PBEsol+U's value was 8 to 34% above HSE06's in seven magnets, and 81% in one with a narrow gap, so it doesn't compare well with another crystal's in HSE06.", "Of the 15.0 that the ions add to the mean permittivity, 5.68 comes from the vibration at 133 cm⁻¹ (kinetic energy 53% Se and 45% Fe), 2.87 from that at 69 cm⁻¹ (44% Pr, 21% Se, 19% Fe and 16% O) and 2.46 from that at 349 cm⁻¹ (91% O). The lowest vibration that adds 0.1 or more is at 65 cm⁻¹ (42% Pr, 37% Fe and 14% Se), and adds 0.89. The polar vibrations' mean frequency, weighted by what each adds and taken over inverse squares, is 111 cm⁻¹.", "The lowest optical vibration's kinetic energy is 42% Pr, 37% Fe and 14% Se, and the highest one's 99% O.", "With so narrow a gap the electronic permittivity can be far off.", "Whether it has a gap depends on its magnetic state, since it is a metal in at least one other that was tried.", "The structure's symmetry forbids piezoelectricity.", "For comparison, the crystal was relaxed again and calculated wholly in PBEsol, with a U of 3.5 eV on Fe. Its volume there is 1.8% smaller. Its gap on the k-mesh is then 1.81 eV. That gives a mean electronic permittivity of 7.19 and a static one of 22.7, with the lowest vibration at 59 cm⁻¹. That relaxation, and any run in PBEsol with phonons or Berry phases, count in this record's times, but not in its values.", "The remaining notes are on the crystal's structure and ground state.", "Without a U, the gap in r²SCAN of a compound with moments on an open d shell can be several times too narrow."]}, "run_times": {"this_property": ["Our DFT code, r²SCAN finite-difference Γ-point phonons with their ground state (36 atoms, 75 k-points, spin-polarised): 3.7 h on 16 vCPUs (Intel Xeon).", "Our DFT code, r²SCAN single point with Berry-phase polarisation, 35 runs (36 atoms, 100 k-points, spin-polarised): 1.9 to 9.2 min each on 16 vCPUs (Intel Xeon), summing to 3.0 h.", "Our DFT code, HSE06 single point (36 atoms, 18 k-points, spin-polarised): 20 min on 16 vCPUs (AMD EPYC).", "Our DFT code, HSE06 DFPT permittivity and Born charges with their ground state, unfinished (36 atoms, 18 k-points, spin-polarised): 10 h on 32 vCPUs (Intel Xeon).", "Our DFT code, PBEsol+U single point, 2 runs (36 atoms, 18 k-points, spin-polarised): 84 to 90 s each on 4 vCPUs (Intel Xeon).", "Our DFT code, PBEsol+U single point, 2 runs (36 atoms, 75 k-points, spin-polarised): 57 to 81 s each on 16 vCPUs (Intel Xeon).", "Our DFT code, PBEsol+U search for the lowest filling of the orbitals (36 atoms, 9 k-points, spin-polarised, light settings): 49 s on 16 vCPUs (Intel Xeon).", "Our DFT code, PBEsol+U single point with band energies, 5 runs (36 atoms, 75 k-points, spin-polarised): from 2.0 min (bands at 20 k-points) to 3.2 min (bands at 60 k-points) on 16 vCPUs (Intel Xeon), summing to 13 min.", "Our DFT code, PBEsol+U DFPT permittivity and Born charges with their ground state (36 atoms, 32 k-points, 128-point k-mesh for the field's response in a reduced basis, spin-polarised): 17 min on 32 vCPUs (Intel Xeon).", "Our DFT code, PBEsol+U relaxation (36 atoms, 18 k-points, spin-polarised, 8 steps): 2.9 min on 16 vCPUs (AMD EPYC).", "Our DFT code, PBEsol+U DFPT Γ-point phonons, permittivity and Born charges with their ground state (36 atoms, 32 k-points, 128-point k-mesh for the field's response in a reduced basis, spin-polarised): 3.0 h on 32 vCPUs (Intel Xeon).", "Together these used 544 vCPU-hours."]}}